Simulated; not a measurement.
{"formula": "Ta3C2As", "space_group": "P6_3/mmc", "property": "relaxed structure and formation energy", "method": {"name": "r²SCAN", "program": "dft", "known_error": "On alloys and other crystals with few anions or none in our tests, it missed measured formation enthalpies by 0.05 eV per atom and volumes by 1.5% on average. Its competing phases and elements may have used any of our builds. Put on one zero, their energies agreed within 0.13 meV per atom in nine of ten, but about one magnetic run in fifty ended in another state."}, "notes": ["A learned potential took the relaxation's first steps, and DFT finished it. No distortion of lower symmetry was looked for, except any that an order of spins or orbitals brings, so the crystal may be unstable against one.", "The values with spin–orbit coupling rest on a further run, with no atom moved. All the others leave it out.", "The hull is built from a list of measured and predicted phases of these elements, in the same method. Most of those were relaxed by a learned potential and then loosely by DFT, which in a few left the potential's cell as it was.", "In our tests the cohesive energies of 22 transition metals missed by 0.4 eV per atom on average, and a compound carries its elements' errors in proportion.", "The states at the Fermi level are averaged over about 0.1 eV.", "A label such as Ta1 counts that element's sites, in the structure's order.", "Our list of phases has no other structure of this formula, so none was compared."], "structure": {"cell": {"a": 3.217, "c": 17.449}, "sites": [["Ta", "2a", 0, 0, 0], ["Ta", "4f", "1/3", "2/3", 0.1418], ["C", "4f", "1/3", "2/3", 0.5732], ["As", "2b", 0, 0, 0.25]], "relaxed_in": "r²SCAN", "before_relaxation": {"source": "a calculated one from the Open Quantum Materials Database", "space_group": "P6_3/mmc", "cell": {"a": 3.224, "c": 17.617}, "sites": [["Ta", "2a", 0, 0, 0], ["Ta", "4f", "1/3", "2/3", 0.1409], ["C", "4f", "1/3", "2/3", 0.5731], ["As", "2b", 0, 0, 0.25]]}}, "values": {"formation_energy_eV_per_atom": -0.606, "energy_above_hull_meV_per_atom": 71, "cohesive_energy_eV_per_atom": 7.6, "band_gap_eV": 0.0, "states_at_fermi_level_per_eV_per_atom": 0.44, "unenhanced_sommerfeld_coefficient_mJ_per_K2_per_mol_of_atoms": 1.04, "density_g_per_cm3": 13.63, "volume_Å3_per_atom": 13.03, "magnetic_order": "none", "formation_energy_with_spin_orbit_eV_per_atom": -0.6, "band_gap_with_spin_orbit_eV": 0.0, "states_at_fermi_level_with_spin_orbit_per_eV_per_atom": 0.44, "dimensions_of_bonding": 3, "is_polar": false, "nearest_neighbours_Å": {"Ta–C": 2.21, "Ta–As": 2.65}, "neighbours": {"Ta1": "6 C at 2.25 Å and 12 Ta (6 at 3.09 and 6 at 3.22 Å) [TaC₆ octahedron]", "Ta2": "3 C at 2.21 Å, 3 As at 2.65 Å and 9 Ta (3 at 3.09 and 6 at 3.22 Å) [TaC₃As₃ octahedron, angles 75 to 95°]", "C": "6 Ta (3 at 2.21 and 3 at 2.25 Å)", "As": "6 Ta at 2.65 Å"}, "lowest_mixture_of_other_formulas": [{"formula": "Ta6C5", "space_group": "P3_112", "share_of_atoms": 0.611, "formation_energy_eV_per_atom": -0.718, "structure_is_by_analogy": true}, {"formula": "Ta2CAs", "space_group": "P6_3/mmc", "share_of_atoms": 0.222, "formation_energy_eV_per_atom": -0.667, "structure_is_by_analogy": true}, {"formula": "TaAs2", "space_group": "C2/m", "share_of_atoms": 0.167, "formation_energy_eV_per_atom": -0.537, "structure_is_from": "the Materials Project"}], "energy_above_that_mixture_meV_per_atom": 71}, "notes_on_the_results": {"notes": ["Through its 6 C, Ta1 shares edges with 12 Ta, and corners with 6 Ta (Ta–C–Ta 178°). Through its 3 C and 3 As, Ta2 shares a face with 1 Ta, edges with 9 Ta, and corners with 9 Ta (Ta–C/As–Ta 139 to 178°).", "The formation energy is relative to bcc Ta, graphite and black As (not its usual form).", "No lower state came from starting with parallel or opposed spins."]}, "run_times": {"relaxation_and_ground_state": ["The learned potential PET-MAD, first guess at the structure, which DFT may not use (12 atoms): 16 s on 4 vCPUs (AMD EPYC).", "r²SCAN single point, 10 runs (12 atoms): from 9 s (242 k-points, light settings) to 22 s (242 k-points, spin-polarised, light settings) on 4 vCPUs (AMD EPYC), summing to 2.4 min.", "r²SCAN single point, 2 runs (24 atoms, 144 k-points, spin-polarised, light settings): 19 to 20 s each on 16 vCPUs (AMD EPYC).", "r²SCAN relaxation (12 atoms, 432 k-points, 7 steps): 13 s on 16 vCPUs (AMD EPYC).", "r²SCAN single point with band energies (12 atoms, 432 k-points, bands at 138 k-points): 7 s on 16 vCPUs (AMD EPYC).", "r²SCAN single point with density of states (12 atoms, 162 k-points, 1,296-point k-mesh for the density of states): 19 s on 4 vCPUs (AMD EPYC).", "r²SCAN+SOC single point with density of states (12 atoms, 162 k-points, 1,296-point k-mesh for the density of states): 18 s on 16 vCPUs (AMD EPYC).", "Together these used 33 vCPU-minutes."]}}